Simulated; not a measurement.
{"formula": "K2WOCl5", "space_group": "I4mm", "property": "effective masses", "method": {"name": "r²SCAN+U+rVV10 without spin–orbit coupling or phonons, as the bare bands' conductivity masses, averaged over each edge's carriers at 300 K", "program": "The DFT code and BoltzTraP2 26.3.1"}, "notes": ["A carrier's mass is the harmonic mean over directions.", "The distance to the next band is the least at one k-point, among the states within 0.1 eV of the edge.", "The masses are averaged over magnetic domains.", "Spin–orbit coupling on its heavy atoms can change the masses markedly.", "The moments are held in their order, which a real crystal may have lost at 300 K. Another order, even of nearly the same energy, can halve or double a heavy mass.", "Values are capped at 50 mₑ. A heavier mass is only rough, and the interpolation's noise can make it far too light.", "These masses can depend strongly on the U, and with the same U two codes differed by a quarter in one of our tests. Real carriers in such a crystal may hop as small polarons, which are left out.", "The remaining notes are on the crystal's structure and ground state.", "The magnetic orders were compared without spin–orbit coupling, which is strong on W, and can change which is lowest.", "r²SCAN+U+rVV10 can choose the wrong magnetic order, or give one to a crystal that really has none.", "A U can give moments to a compound with one d electron that really has none, as it does the metal SrVO₃, and VO₂, whose ions really pair."], "caution": "Some of these results are doubtful; see the notes after them.", "structure": {"cell": {"a": 6.925, "c": 9.291}, "sites": [["K", "4b", 0, 0.5, 0], ["W", "2a", 0, 0, 0.2273], ["O", "2a", 0, 0, 0.0436], ["Cl", "2a", 0, 0, 0.4976], ["Cl", "8c", 0.2442, 0.2442, 0.2522]], "relaxed_in": "r²SCAN+U+rVV10 (U = 3 eV on W)", "starting_structure": "a calculated one from the Alexandria database"}, "values": {"electron_mass_mₑ": 3.3, "electron_masses_by_direction_mₑ": {"in the ab plane": 4.1, "along c": 2.3}, "electron_density_of_states_mass_mₑ": 4.2, "effective_density_of_conduction_states_at_300_K_per_cm3": 2.2e+20, "distance_to_the_next_conduction_band_of_its_spin_eV": 0.03, "hole_mass_mₑ": 7.9, "hole_masses_by_direction_mₑ": {"in the ab plane": 5.5, "along c": "over 50"}, "hole_density_of_states_mass_mₑ": 8.5, "effective_density_of_valence_states_at_300_K_per_cm3": 6.2e+20, "distance_to_the_next_valence_band_of_its_spin_eV": 0.34}, "ground_state": {"method": "r²SCAN+U+rVV10", "program": "dft", "energy_above_hull_meV_per_atom": 0, "magnetic_order": "antiferromagnetic"}, "notes_on_the_results": {"notes": ["Holes: 5.45 mₑ in the ab plane and 77 along c, with a harmonic mean of 7.90. Their density-of-states mass, with all bands and valleys, is 8.46 mₑ. At the edge's own wavevector, the next band of its spin lies 0.42 eV lower. Among the states within 0.1 eV of the edge, that vertical distance falls to about 0.34 eV.", "HSE06 puts a band edge in another valley, so the masses may differ from these.", "The magnetic cell is twice as large as the crystal's primitive cell. That folds the bands, so the next band can be the same one, brought from another wavevector.", "The remaining notes are on the crystal's structure and ground state.", "The gap in r²SCAN+U+rVV10 may be too narrow, but a U on Mo or W can also open a gap in a crystal that is really a metal."], "on_the_method": {"known_error": "We have no test on magnets or on bands as narrow as its electrons' and holes', whose masses depend strongly on the functional and the U, and whose real carriers often hop as small polarons."}}, "run_times": {"this_property": ["r²SCAN+U+rVV10 single point with band energies, 6 runs (18 atoms, 96 k-points, spin-polarised): from 17 s (bands at 1 k-point) to 1.9 min (bands at 156 k-points) on 16 vCPUs, summing to 6.0 min.", "BoltzTraP2, band interpolation and Boltzmann transport (18 atoms, 16 bands, 239 irreducible k-points): 5 s on 4 vCPUs (AMD EPYC).", "Together these used 97 vCPU-minutes."]}}